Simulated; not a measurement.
{"formula": "PdPtTe4", "space_group": "P2/m", "property": "optical response and colour of a metal", "method": {"name": "r²SCAN+rVV10", "program": "dft", "known_error": "In our tests on 21 metals, its reflectance near 633 nm missed the measured one by 4 percentage points in the median, but by 19 to 28 in copper, TiN and AuAl₂, and in an earlier test by 38 in VN."}, "notes": ["The spectrum is that of independent particles, without local fields or spin–orbit coupling. The free electrons' damping isn't calculated, but taken as 0.1 eV. The transitions between bands are smeared by 0.1 eV, and their lifetimes, which would smooth peaks and dips, are left out.", "A reflectance is a flat surface's at normal incidence, and the colour is that of its mirror reflection in daylight. They and ε are means over polarisations. The film is free-standing and has that mean ε, and the sunlight is AM1.5G. The sphere is far smaller than the wavelength, and a value for a range is a mean over photon energy.", "Local fields would change ε most for light polarised perpendicular to its layers.", "The lowest plasmon is taken as the first energy at which ε₁ rises through zero with an ε₂ under 2, or under 5 if that zero is sharp. The strongest peak of energy loss can lie far higher. Over 8 eV ε₁ often grazes zero, so the plasmon can be many eV wide, and another zero could have counted. Its energy hasn't been tested against measurement."], "values": {"unscreened_plasma_energy_of_free_electrons_eV": 4.43, "least_unscreened_plasma_energy_over_polarisations_eV": 4.12, "polarisation_of_plasmon_and_onset": "in the direction in which the crystal conducts best", "lowest_plasmon_eV": 18.68, "interband_onset_eV": null, "reflectance_percent": {"450 nm": 68, "550 nm": 70, "633 nm": 71, "650 nm": 70}, "permittivity_at_633_nm": {"ε1": -16, "ε2": 28}, "interband_ε2": {"0.5 eV": 85, "0.75 eV": 51, "1 eV": 43, "1.25 eV": 38, "1.5 eV": 36, "2 eV": 26, "3 eV": 8.1, "5 eV": 4.8}, "plasmonic_quality_−ε1/ε2_at_633_nm": 0.56, "colour_CIELAB": {"L*": 87, "a*": -1, "b*": 2, "C*": 2}, "sunlight_absorbed_by_an_opaque_piece_percent": 31, "daylight_through_a_10_nm_film_percent": 18, "width_of_hyperbolic_range_eV": 0.0, "absorption_of_a_small_sphere_in_water_um2_per_um3": {"400 to 700 nm": 15, "700 to 1350 nm": 3.7}, "mean_interband_ε2_from_800_to_2500_nm": 46}, "structure": {"cell": {"a": 5.217, "b": 4.045, "c": 7.021, "beta": 90.24}, "sites": [["Pd", "1a", 0, 0, 0], ["Pt", "1f", 0, 0.5, 0.5], ["Te", "2m", 0.2665, 0, 0.3395], ["Te", "2n", 0.2575, 0.5, 0.8327]], "relaxed_in": "r²SCAN+rVV10", "starting_structure": "a calculated one from the Alexandria database"}, "ground_state": {"method": "r²SCAN+rVV10", "program": "dft", "energy_above_hull_meV_per_atom": 1, "magnetic_order": "none"}, "notes_on_the_results": {"notes": ["The free electrons' plasma energy is 4.43 eV (4.7 along b, 4.5 at 7° from c and 4.1 nearly perpendicular to the bc plane). The plasmon is given for light polarised in the direction in which the crystal conducts best. That polarisation's ε₁ first rises through zero at 5.17 eV, but with an ε₂ of 4.6 that is too damped to count as a plasmon. With such a loss a zero counts only if its width is under a fifth of its energy, and this one's width is 3.94 eV. The lowest zero that is sharp, or has little loss, is the plasmon at 18.68 eV.", "For light polarised in the direction in which the crystal conducts best, the ε₂ of the transitions between bands is already over 1 at 0.3 eV, the lowest energy that is looked at, so no onset is given. A clear window, in which it stays under 1 just above the plasmon, is looked for only where the plasmon lies under 5 eV.", "At 633 nm, depending on the polarisation, the reflectance runs from 67 to 73%, a contrast of 6 points.", "The absorption of a small sphere of it in water has no strong, clear peak between 0.5 and 5 eV, but rises to 86 μm² per μm³ by 5 eV. The sphere's plasmon needs ε₁ near −3.5 and a small ε₂.", "From 5.17 eV to 7.10 eV, ε₁ is negative for one polarisation and positive for another, and that is the widest of several such stretches. But to count as hyperbolic it has to be larger in size than ε₂ in both, and no such range is 0.05 eV wide. Within that stretch it comes nearest at 5.64 eV, where ε is −1.1 + 4.9i nearly perpendicular to the bc plane and 0.93 + 5.0i along b."]}, "run_times": {"this_property": ["r²SCAN+rVV10 single point with independent-particle optics (6 atoms, 378 k-points, 189-point k-mesh for the optics, 104 bands, k·p interpolation between the k-points): 82 s on 4 vCPUs (AMD EPYC)."]}}